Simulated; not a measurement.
{"formula": "PtCu5Ga2", "space_group": "Pbam", "property": "relaxed structure and formation energy", "method": {"name": "r²SCAN", "program": "dft", "known_error": "On alloys and other crystals with few anions or none in our tests, it missed measured formation enthalpies by 0.05 eV per atom and volumes by 1.5% on average. Its competing phases and elements may have used any of our builds. Put on one zero, their energies agreed within 0.13 meV per atom in nine of ten, but about one magnetic run in fifty ended in another state."}, "notes": ["A learned potential took the relaxation's first steps, and DFT finished it. No distortion of lower symmetry was looked for, except any that an order of spins or orbitals brings, so the crystal may be unstable against one.", "The values with spin–orbit coupling rest on a further run, with no atom moved. All the others leave it out.", "The hull is built from a list of measured and predicted phases of these elements, in the same method. Most of those were relaxed by a learned potential and then loosely by DFT, which in a few left the potential's cell as it was.", "In our tests the cohesive energies of 22 transition metals missed by 0.4 eV per atom on average, and a compound carries its elements' errors in proportion.", "The states at the Fermi level are averaged over about 0.1 eV.", "A label such as Cu1 counts that element's sites, in the structure's order.", "The formation energy is relative to fcc Pt, fcc Cu and α-Ga.", "Our list of phases has no other structure of this formula, so none was compared."], "values": {"formation_energy_eV_per_atom": -0.212, "energy_above_hull_meV_per_atom": 24, "cohesive_energy_eV_per_atom": 4.07, "band_gap_eV": 0.0, "states_at_fermi_level_per_eV_per_atom": 0.31, "unenhanced_sommerfeld_coefficient_mJ_per_K2_per_mol_of_atoms": 0.73, "density_g_per_cm3": 10.68, "volume_Å3_per_atom": 12.68, "magnetic_order": "none", "formation_energy_with_spin_orbit_eV_per_atom": -0.206, "band_gap_with_spin_orbit_eV": 0.0, "states_at_fermi_level_with_spin_orbit_per_eV_per_atom": 0.31, "dimensions_of_bonding": 3, "is_polar": false, "nearest_neighbours_Å": {"Cu–Cu": 2.54, "Cu–Ga": 2.56, "Pt–Ga": 2.59}, "neighbours": {"Pt": "4 Ga at 2.59 Å and 8 Cu (2 at 2.62 and 6 at 2.69 Å) [cuboctahedron]", "Cu1": "6 Cu (2 at 2.58 and 4 at 2.62 Å), 2 Pt at 2.62 Å and 4 Ga at 2.62 Å [cuboctahedron]", "Cu2": "7 Cu at 2.54 to 2.62 Å, 4 Ga (2 at 2.58 and 2 at 2.65 Å) and 1 Pt at 2.69 Å [cuboctahedron]", "Cu3": "6 Cu (2 at 2.54, 2 at 2.61 and 2 at 2.62 Å), 4 Ga at 2.56 to 2.71 Å and 2 Pt at 2.69 Å [cuboctahedron]", "Ga": "10 Cu at 2.56 to 2.71 Å and 2 Pt at 2.59 Å [cuboctahedron]"}, "shortest_distances_of_other_pairs_Å": {"Ga–Ga": 3.66, "Pt–Pt": 3.68}, "lowest_mixture_of_other_formulas": [{"formula": "Cu", "share_of_atoms": 0.625}, {"formula": "PtGa2", "space_group": "Fm-3m", "share_of_atoms": 0.375, "formation_energy_eV_per_atom": -0.63, "structure_is_from": "the Materials Project"}], "energy_above_that_mixture_meV_per_atom": 24}, "structure": {"cell": {"a": 5.234, "b": 10.536, "c": 3.679}, "sites": [["Pt", "2a", 0, 0, 0], ["Cu", "2c", 0, 0.5, 0], ["Cu", "4g", 0.0085, 0.2549, 0], ["Cu", "4h", 0.2374, 0.6326, 0.5], ["Ga", "4h", 0.2443, 0.8758, 0.5]], "relaxed_in": "r²SCAN", "before_relaxation": {"source": "a calculated one from the Alexandria database", "space_group": "Pbam", "cell": {"a": 5.27, "b": 10.611, "c": 3.767}, "sites": [["Pt", "2a", 0, 0, 0], ["Cu", "2c", 0, 0.5, 0], ["Cu", "4g", 0.0113, 0.255, 0], ["Cu", "4h", 0.2375, 0.6329, 0.5], ["Ga", "4h", 0.2428, 0.8766, 0.5]]}}, "notes_on_the_results": {"notes": ["The relaxed crystal is itself among the listed phases, one from Alexandria.", "No lower state came from starting with parallel or opposed spins."]}, "run_times": {"relaxation_and_ground_state": ["The learned potential PET-MAD, first guess at the structure, which DFT may not use (16 atoms): 12 s on 4 vCPUs (AMD EPYC).", "r²SCAN single point, 4 runs (16 atoms): from 24 s (48 k-points, spin-polarised) to 28 s (192 k-points, light settings) on 4 vCPUs (Intel Xeon), summing to 1.7 min.", "r²SCAN single point, 9 runs: from 11 s (16 atoms, 180 k-points, spin-polarised, light settings) to 74 s (32 atoms, 90 k-points, spin-polarised, light settings) on 16 vCPUs (Intel Xeon), summing to 4.7 min.", "r²SCAN relaxation (16 atoms, 180 k-points, 5 steps): 16 s on 16 vCPUs (Intel Xeon).", "r²SCAN single point with band energies (16 atoms, 216 k-points, bands at 222 k-points): 20 s on 16 vCPUs (AMD EPYC).", "r²SCAN single point with density of states (16 atoms, 96 k-points, 768-point k-mesh for the density of states): 26 s on 16 vCPUs (Intel Xeon).", "r²SCAN+SOC single point with density of states (16 atoms, 96 k-points, 768-point k-mesh for the density of states): 3.2 min on 16 vCPUs (Intel Xeon).", "Together these used 2.5 vCPU-hours."]}}